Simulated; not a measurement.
{"material": "amorphous Ti₀.₈Hf₀.₂O₁.₂₂N₀.₅₂ on GaN", "family": "amorphous insulators on GaN and silicon carbide", "design": {"channel": "GaN", "host": "Ti", "guest": "Hf", "share": 0.2, "nitrogen": 0.3}, "what": "band alignment of amorphous Ti₀.₈Hf₀.₂O₁.₂₂N₀.₅₂ on GaN(0001)", "method": "The line-up is the mean of 10 stacks in r²SCAN, and the insulator's edges are the median of 5 vibrating cells in dielectric-dependent PBE0. All were quenched with the learned potential PET-MAD. The channel's edges are HSE06's, with spin–orbit coupling. The code is our DFT code, but for the channel's lattice and spin–orbit shift and the permittivity, which are VASP's. The interfaces are abrupt, with no interlayer. A stack has a gap if r²SCAN gives it over 0.3 eV at its one k-point. The others are averaged in, and the barriers are unsound if they are the majority. VASP is version 6.6.1, in our patched build r9 for the channel, and our patched build r10 for the permittivity. Stacks and cells of the glass are tested by their structures, with limits of our own, and those that fail are left out of the means. A stack fails if no chain of bonds leads through its insulator, if it holds a molecule of N₂, or if it partly crystallised. A cell of the glass fails for either of the last two reasons, and also counts as partly crystallised if neighbouring cations' bond-order vectors q₆ overlap by over 0.5 on average. One with a bond between two anions is also run in r²SCAN on 2×2×2 k-points, and fails unless it has a gap of at least 0.5 eV there. Any that fail several tests are counted under only one. The method's own check against measurements was made without these tests. In 1 of the 5 cells of the glass that count, the conduction edge passes over a different number of empty levels in the snapshot than at rest, so its shift with the vibrations is partly a change of level. PET-MAD gives forces in two ways, as the gradient of its energy and by a quicker direct prediction, which needn't agree with it. The glass alone was quenched with the gradient. The stacks, and the glasses in the method's own check against measurements, were quenched with the direct forces. On average, the middles of the stacks' films are 97% as dense as the glass. The optical permittivity is from r²SCAN in VASP.", "check_against_measurements": {"summary": "Barriers for holes were compared with 18 photoemission values from three groups, mostly of simple oxides on GaN. A change of insulator within one group's values was 0.63 eV off, against 1.03 eV for predicting no change, but among the metal oxides alone it was hardly better than predicting no change. Barriers for electrons failed the same check (1.6 eV off, no better than no change), and oxynitrides, the interface's own dipole and the other properties are unchecked.", "properties": {"barrier for holes": {"bar": "missed, with an error in a change of 0.63 eV, where 0.5 was allowed and predicting no change gives 1.03", "least_change_taken_as_resolved": "0.65 eV"}}, "failed": {"barrier for electrons": "an error in a change of 1.63 eV, against a bar of 0.50 and 1.60 for predicting no change"}}, "known_limit": "Against 12 measured cases on GaN and SiC, ten of this method's conduction edges were within about 0.8 eV, as often high as low. MgO's was about 3 eV too low, and that of an oxide of Al and Ti 1.5 eV too high. So a change in the barrier for electrons between insulators was no better than predicting none.", "caveats": ["By our own rule, a cell is partly crystallised if its cations' strongest Bragg peak is over half a perfect crystal's. Glassy ones have 0.15 to 0.4 of it, and some lie between.", "The hybrid's gaps of these glasses can miss those of real films by about 2 eV either way. Silica's is 9.9 eV against a measured 8.9 (Afanas'ev and Stesmans, 2000), and MgO's barriers on GaN are 2.3 eV for holes and 0.1 for electrons, against a measured 1.2 and 2.8 (Supardan and colleagues, 2019)."], "against_photoemission": "This very pair wasn't compared. In the check's TiO₂ on GaN, the insulator's conduction edge over the channel's valence edge is 0.53 eV above one group's measured value, and the barrier for holes is 0.34 eV above one group's measured value. Nitrogen moves the valence edge, and this design may miss by another amount.", "percent_of_stacks_with_a_gap": 100.0, "channel_gap_ev": 3.154, "values": {"electron_barrier_ev": 0.047, "hole_barrier_ev": -0.116, "insulator_gap_ev": 3.085, "density_g_cm3": 4.913, "optical_permittivity": 6.006}, "standard_errors_of_sampling": {"electron_barrier_ev": 0.119, "hole_barrier_ev": 0.11, "insulator_gap_ev": 0.166, "density_g_cm3": 0.011, "optical_permittivity": 0.087}, "tests_of_the_structures": {"stacks": {"calculated": 10, "passed": 10}, "cells_of_the_glass": {"calculated": 5, "passed": 5}}, "definitions": "The barrier for holes is the channel's valence edge less the insulator's, and that for electrons is the insulator's conduction edge less the channel's. By our own rule, the glass's valence edge passes over one filled level for every 20 anions, which in oxides usually puts it 0.2 to 0.7 eV under the highest, and with nitrogen can put it further. Its conduction edge passes over up to as many empty levels that are spread over fewer than ten atoms.", "run_times": ["r²SCAN and HSE06 on the channel's crystal in our DFT code (4 atoms): 11 s on 16 vCPUs (Intel Xeon).", "melt and quench of the insulator on the channel with PET-MAD, 10 runs (288 atoms): 528 to 2,884 s each on 16 vCPUs (AMD EPYC, Intel Xeon).", "r²SCAN relaxation of the stack in our DFT code, 10 runs (378 atoms): 586 to 856 s each on 16 vCPUs (Intel Xeon).", "melt, quench and vibrations of the glass with PET-MAD, on its energy's gradient, 6 runs (107 atoms): 3,685 to 4,934 s each on 4 vCPUs (AMD EPYC).", "r²SCAN relaxation of the glass in our DFT code, 5 runs (107 atoms): 174 to 924 s each on 16 vCPUs (AMD EPYC, Intel Xeon).", "levels of the glass in our DFT code, once with HSE06 and twice with dielectric-dependent PBE0, 5 runs (107 atoms): 332 to 350 s each on 16 vCPUs (AMD EPYC).", "r²SCAN relaxation of the glass in our DFT code, with no result: 297 s on 16 vCPUs (AMD EPYC)."]}